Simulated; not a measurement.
{"formula": "C10H10Br2N6O2Zn", "space_group": "P2_1/m", "property": "refractive index and optical absorption", "method": {"name": "r²SCAN+rVV10 by independent particles, moved to HSE06's gap, without excitons, local fields, phonons or spin–orbit coupling", "program": "dft", "known_error": "In our tests on three crystals of molecules or rare-gas atoms the refractive index was 6 to 9% too high, partly because their relaxed cells are denser than the measured ones."}, "notes": ["Local fields, which are strong in a molecule or a molecular ion, would lower the index most along its bonds, and can halve the birefringence, though they hardly changed a carbonate's.", "The onsets rest on HSE06's gap, which is too narrow in such crystals, and leave out excitons, which lower a real edge and so take back much of that error, or reverse it. In our two tests, that gap lay 0.3 and 0.4 eV above the measured edge of absorption.", "Coordinates of k are in the reciprocal axes of the conventional cell.", "The remaining notes are on the crystal's structure and ground state.", "In a crystal of molecules, the gap in r²SCAN+rVV10 was typically 35 to 45% narrower than by G₀W₀ in our tests."], "caution": "Some of these results are doubtful; see the notes after them.", "structure": {"cell": {"a": 5.384, "b": 18.95, "c": 7.028, "beta": 105.6}, "sites": [["Zn", "2e", 0.1703, 0.25, 0.1773], ["C", "4f", 0.2123, 0.6007, 0.7274], ["C", "4f", 0.3964, 0.6484, 0.7005], ["C", "4f", 0.3767, 0.1342, 0.9754], ["C", "4f", 0.4392, 0.586, 0.048], ["C", "4f", 0.4705, 0.5525, 0.2457], ["O", "4f", 0.3221, 0.0589, 0.6255], ["N", "4f", 0.2328, 0.5697, 0.9009], ["N", "4f", 0.2693, 0.5166, 0.2707], ["N", "4f", 0.4009, 0.1654, 0.1498], ["H", "4f", 0.0461, 0.5885, 0.6055], ["H", "4f", 0.1048, 0.5119, 0.1608], ["H", "4f", 0.2141, 0.1489, 0.8534], ["H", "4f", 0.2846, 0.0095, 0.4015], ["H", "4f", 0.3803, 0.6738, 0.5593], ["Br", "2e", 0.1623, 0.25, 0.5074], ["Br", "2e", 0.8201, 0.25, 0.8969]], "relaxed_in": "r²SCAN+rVV10", "starting_structure": "a measured one from the Crystallography Open Database"}, "values": {"refractive_index_at_long_wavelengths": 1.81, "electronic_permittivity": 3.28, "refractive_index_at_589_nm": 1.87, "refractive_index_at_589_nm_by_polarisation": {"along b": 1.75, "at 22° from a": 1.8, "at 38° from c": 2.04}, "birefringence_at_long_wavelengths": 0.249, "birefringence_at_589_nm": 0.283, "abbe_number": 18, "onset_of_direct_absorption_at_1_per_μm_eV": 3.4, "onset_above_band_gap_eV": 0.15, "onset_of_direct_absorption_at_10_per_μm_eV": 3.74, "direct_absorption_at_589_nm_per_μm": 0, "efficiency_of_an_ideal_solar_cell_0.5_μm_thick_by_direct_absorption_percent": 1.7}, "ground_state": {"method": "r²SCAN+rVV10", "program": "dft", "energy_above_hull_meV_per_atom": 192, "magnetic_order": "none"}, "notes_on_the_results": {"notes": ["Every transition is moved up by 0.90 eV, which makes the least direct gap 3.32 eV, as in HSE06. The band gap in HSE06 is 3.26 eV, and without phonons nothing is absorbed between the two.", "The transition across r²SCAN+rVV10's least direct gap, at the zone-boundary point k = (0.5, 0, 0), is forbidden or nearly so: its Kane energy 2|p|²/m is under 0.01 eV. The first transition at that point whose mean Kane energy is 1 eV or more lies 1.43 eV higher.", "Some polarisation reaches 1 per μm at 3.38 eV, and at 3.63 eV all of them do, a spread of 0.25 eV. The first polarisation lies at 31° from c and the last at 22° from a, 83° apart.", "Up to 10 eV, the mean ε₂, smoothed by 0.1 eV, has peaks of 1.1 at 4.0 eV, 3.0 at 5.4 eV, 2.0 at 6.6 eV and 3.5 at 7.8 eV.", "Spin–orbit coupling, which is left out, narrows the band gap by 0.06 eV, and may move the onsets by as much.", "The remaining notes are on the crystal's structure and ground state.", "Its volume ends 7% smaller than in the measured structure from which it began. The calculation leaves out thermal and zero-point expansion."]}, "run_times": {"this_property": ["HSE06 single point with band energies (62 atoms, 18 k-points, bands at 7 k-points): 79 s on 32 vCPUs (Intel Xeon).", "r²SCAN+rVV10 single point with independent-particle optics (62 atoms, 24 k-points, 12-point k-mesh for the optics, 278 bands, k·p interpolation between the k-points): 60 s on 16 vCPUs (Intel Xeon).", "r²SCAN+rVV10 single point with independent-particle optics (62 atoms, 24 k-points, 1 k-point for the optics, 83 empty bands): 43 s on 16 vCPUs (Intel Xeon).", "Together these used 70 vCPU-minutes."]}}